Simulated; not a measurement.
{"formula": "K3(CO3)F", "space_group": "R-3c", "property": "point defect", "of": {"defect": "interstitial F"}, "method": {"name": "r²SCAN supercell at one k-point, searched from several starting structures in PBEsol, corrected for its size, and set against HSE06's band edges", "program": "VASP 6.6.1, with our DFT code for the band edges and the permittivity, and pydefect 0.10.1 for the correction"}, "notes": ["Charges from +1 to −1 were calculated, in a supercell of 64 atoms whose images lie 10.1 Å apart. There, at one mean-value k-point, away from Γ, VASP relaxed eight defect structures with PBEsol, and then, with r²SCAN, the best at each charge that the defect held. A relaxation stops, often at its first step in the second functional, once it is predicted to gain under 4 meV more in the first or 8 meV in the second, and that gain is counted. One that runs out of steps may have up to 50 meV left. The size correction (after Kumagai and Oba) uses a static permittivity of 6.0 to 6.6 by axis.", "Only its likeliest places were calculated, so a lower one may have been missed. Only the nearest neighbours are listed, so longer bonds may be left out.", "The remaining notes are on the crystal's structure and ground state.", "The gap in r²SCAN is typically 20 to 30% too narrow, by our tests."], "caution": "Some of these results are doubtful; see the notes after them.", "values": {"stable_charges": null, "transition_levels": null, "formation_energy_with_fermi_level_at_valence_band_top_eV": null, "formation_energy_with_fermi_level_in_mid_gap_eV": null}, "structure": {"cell": {"a": 7.421, "c": 16.106}, "sites": [["K", "18e", 0.4305, 0, 0.25], ["C", "6a", 0, 0, 0.25], ["O", "18e", 0.8254, 0, 0.25], ["F", "6b", 0, 0, 0]], "relaxed_in": "r²SCAN", "starting_structure": "a measured one from the Crystallography Open Database"}, "ground_state": {"method": "r²SCAN", "program": "our DFT code", "energy_above_hull_meV_per_atom": 3, "magnetic_order": "none"}, "notes_on_the_results": {"notes": ["The band edges are HSE06's, by our DFT code, 5.9 eV apart. Aligned by the mean electrostatic potential, HSE06's valence-band top lies 0.89 eV below r²SCAN's, and its conduction-band bottom 0.30 eV above r²SCAN's, whose gap is 4.68 eV with the supercell's settings. Unless it is said below, a deep level stays put while those edges move, so its depth changes by that edge's shift.", "The defect's levels aren't settled, since at a charge of +1 a run didn't finish or didn't settle.", "The study goes on without counting those runs of the defect, so none of the numbers below is settled. That leaves no calculated state at a charge of +1, though one there may be stable. It may lie far lower, so any formation energy below may be far too high, and any charge beyond those that were calculated is a guess. As the Fermi level rises through the gap, the defect's charge goes from 0 to −1. (0/−1) lies 1.93 eV above the valence-band top and 3.94 eV below the conduction-band bottom: its hole traps itself on and around one O (one with 1 C and 5 K neighbours). That comes from the closed shell's own orbital, counted from the band edge, which avoids the self-interaction that spreads such a carrier. This level moves with that edge, so HSE06's shift is no part of its depth.", "At a charge of −1, it has 5 K at 2.44 to 2.89 Å, 1 C at 2.80 Å and 1 O at 2.84 Å, and one O atom has moved 1.6 Å away from it. At a charge of 0 the defect has the trapped hole. 44% of its orbital is on one O, with 52% in all on two more O nearby. The first O's bond to C, of 1.29 Å, shortens by 0.01 Å, and its 5 bonds to K, of 2.57 to 2.95 Å, change by between −0.03 and +0.47 Å. The O moves 0.31 Å relative to those neighbours.", "Formation energy, not settled: −0.36 eV with the Fermi level in mid-gap (0.64 eV at the valence-band top and −3.30 eV at the conduction-band bottom), under the conditions of growth that favour the defect most, with a chemical potential, counted from the element at 0 K, of −2.88 eV for F, in equilibrium with O₂ gas at 1000 K and 1 bar, solid KF from the Materials Project, solid K₂CO₃ from the Materials Project and solid K₂C₂O₅ from our own calculations. Under the conditions that favour it least, it costs 2.98 eV more. Where the energy is below zero, the defect would form until it had moved the Fermi level. These energies put the crystal 3 meV per atom above its competing phases of other formulas, which is within the functional's error, so it is taken as level with them, which narrows the chemical potentials' range or fixes them.", "At a charge of 0 the defect can capture an electron from the conduction-band bottom, which frees 3.94 eV. Its luminescence isn't settled, since its levels aren't, so these numbers are only for information. The atoms then move, by 6.2 amu^½ Å in mass-weighted distance, and give 1.26 eV to phonons, so the emission peaks at 2.69 eV. Of that relaxation, 0.59 eV is the correction for the cell's size, mostly for the ions' polarisation beyond it. The motion and its forces are only those within the cell. By the forces that set off that motion, the phonons' mean energy is 69 meV, and so the Huang–Rhys factor is 18. That makes the band 0.69 eV wide at half its height in the cold, and 0.74 eV at 300 K. The two states' parabolas cross 1.4 eV up, which is the classical barrier to capture without light. Any error in HSE06's gap passes into these energies.", "At a charge of +1 at least one starting structure didn't settle, or rearranged the whole cell, and is left out."], "on_the_method": {"known_error": "This sort of defect wasn't checked systematically, but donors' levels deeper than 0.1 eV were 0.4 eV from measured ones on average, and anion vacancies' 0.6 eV; formation energies were 0.5 eV off for Schottky and Frenkel pairs, nearly all in halides, and a like calculation of neutral oxygen vacancies was 0.8 eV off."}}, "run_times": {"this_property": ["Our DFT code, r²SCAN single point (16 atoms, 50 k-points): 9 s on 4 vCPUs (AMD EPYC).", "Our DFT code, HSE06 single point (16 atoms, 3×3×3 k-mesh): 16 s on 16 vCPUs (AMD EPYC).", "Our DFT code, r²SCAN single point with band energies (16 atoms, 80 k-points, bands at 4 k-points): 12 s on 4 vCPUs (AMD EPYC).", "Our DFT code, r²SCAN DFPT Γ-point phonons, permittivity and Born charges with their ground state (16 atoms, 50 k-points, further k-points of its own for the field's response): 29 s on 16 vCPUs (AMD EPYC).", "pydefect, finite-size charge corrections, 14 runs: 2 to 3 s each on 4 vCPUs, summing to 35 s.", "Its runs, timed or not, include those on the perfect crystal, and any on an element, but not those behind its hull of competing phases."]}}